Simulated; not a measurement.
{"subject": "A step of wet etching: the Ga–N bond of GaF₂(H₂O)–NHGa(OH)₂(H₂O), attacked in water by HF with H₃O⁺, with 3 further water molecules", "context": "The cluster is a free molecule that stands for one site of GaN, with no lattice to hold it. A metal starts with at most four neighbours here, fewer than it has in many solids, and so may react far more easily than its film. Its levels include its uptake of water, which is taken to be fast, so they aren't like for like with a nonmetal's. It can take up only the case's own few waters, which it shares with any second metal, so it may still have too few. The etchant is met in acidified HF. Clusters and etchants are crossed systematically, so this needn't be a workable etch, and one step's rate isn't a film's etch rate.", "cluster_smiles": "[OH][Ga]([OH])(<-[OH2])[NH:2][Ga:1](<-[OH2])([F])[F]", "etchant_smiles": "[FH:3].[OH3+]", "numbered_atoms": "1 is the centre, 2 leaves it, and 3 or an atom like it attacks. Protons on N, O, S and halogens are free to move, so the names are of the starting forms.", "total_charge": 1, "method": {"search": "A learned potential (OrbMol-v2), with a correction for the solvent that we fitted to DFT, searched at random for the complexes, intermediates and saddles, with protons passing directly or by way of the other molecules. It kept only paths on which the named etchant breaks the named bond, though a water may bind the centre too, and which leave the cluster's other bonds whole. So an attack by another of the molecules, on another bond or on a capping group may be faster. It also left out structures with a further bridge to a metal, which can be much lower. Most of that search ran on a quicker network that we taught to copy the potential, which then refined the lowest. A second search tried more of the waters on each metal, and other ways of sharing them and their protons, at the minima and saddles of the likelier paths, and a third did so again at those that then seemed to decide the barrier. DFT converged those that seemed clearly lower, and ωB97M-V chose among them. B3LYP-D4 binds each of a metal's ligands about 10 kJ/mol more weakly than ωB97M-V. That, and its liking for H₃O⁺, were then allowed for in choosing those forms, the paths and the side wells. All structures are closed shells, so no path by way of radicals, or of the solid's own electrons and holes, was searched.", "structures_and_vibrations": "B3LYP-D4 in PySCF, in a C-PCM continuum of water with SMD's radii (but at least 2 Å for metals), then converged the lowest candidates, followed each saddle downhill to both its ends by relaxations in short steps, and gave the vibrations, by differences of its forces. Its basis is def2-SVP on H to F, and def2-TZVP on heavier atoms without the main groups' f functions, with diffuse functions on N, chalcogens and halogens. Every structure, vibration and energy here is from DFT or beyond. ", "energies": "Final energies are single points by PySCF, in the def2-TZVPD basis with density fitting, in SMD's continuum of water at 25 °C, with SMD18's radii for Br and I and at least 2 Å for each metal. Elements past Kr have def2's scalar-relativistic core potentials, and there is no other relativity, no spin–orbit coupling and no counterpoise correction. The second continuum is C-PCM, with 1.2 times the van der Waals radii (1.32 Å for H, and at least 2.4 Å for metals) and no surface tensions. The values in a vacuum are on the same structures. There most ions with two or more negative charges don't bind their last electrons, which only the basis holds in. CCSD(T) is a composite estimate of its basis limit in a vacuum, with ωB97M-V's solvation energy added: Hartree–Fock in quadruple zeta, MP2's correlation extrapolated from triple and quadruple zeta (both by PySCF), and Psi4's DLPNO-CCSD(T) less its local MP2 in triple zeta, with its normal cut-offs, but for a tight one on pairs and looser ones on triples. The bases are jun-cc-pV(n+d)Z for H, B to F and Al to Cl, cc-pwCVnZ for the d block, and aug-cc-pwCVnZ less its highest diffuse shell for the heavier p block, with core potentials from Cu on. The d block's outer cores and the heavier p block's d shells are correlated, and other cores are frozen. On 14 small reactions of ours, the local approximation was 0.014 eV (0.6% of their mean size) from canonical CCSD(T) on average, and at most 0.04 eV (3%), and bound every complex a little too weakly.", "charges_and_bond_orders": "Charges, Wiberg's bond orders (both in intrinsic atomic orbitals) and frontier levels are ωB97M-V's in SMD. Atoms are numbered by their lines in that point's own structure, and angles are in degrees.", "free_energies": "A free energy adds to each method's energy the zero-point and thermal terms of a rigid rotor and harmonic oscillator, with Grimme's free-rotor entropy for soft modes, at 1 mol/L. Each state is the lowest arrangement that was found for it, with no symmetry number or entropy of conformers, so values are for one bond. Changes of conformer and of hydrogen bonds, the moves of protons away from an intermediate's centre or within the reactants' and products' complexes, and a metal's uptake of water are all taken to be fast.", "barriers_and_rates": "The barrier is the largest rise in free energy along the path, from the separate reactants, their complex, or any intermediate that is reached before that rise's top. B3LYP-D4, with estimated thermal terms, judges which minima off the path are so reached. But where such a minimum seemed deep enough to raise the barrier, and its way in lay within about 30 kJ/mol of that top, ωB97M-V at 25 °C settles it for all methods. Every method's barrier is along the path that is lowest by ωB97M-V, which needn't be its own lowest. Rates are Eyring's, with no tunnelling or recrossing. The continuum is that of pure water at 25 °C at every temperature, which is a rough stand-in for a hot or concentrated bath, and its own entropy is counted in the energy. Bringing molecules together costs a gas's entropy here, so a barrier from the separate reactants probably grows too fast with temperature, by roughly 15 kJ/mol in 100 K, and these rates give no reliable activation energy."}, "known_errors": "These calculations missed their check against measurements, in every method. On 31 measured rates of molecules in water, ωB97M-V's barriers are 13 kJ/mol (17%) off on average, which is over a hundredfold in rate. It orders 49 of 53 clearly different pairs of molecules' rates rightly, but its differences are about as far off as the measured ones are large. Against 19 etch rates of Si, Ge and their compounds, each taken as one site's barrier, it's 27 kJ/mol (30%) off, and orders only 16 of 21 clear pairs rightly, so it doesn't predict selectivities. Its 22 activation energies are 30 kJ/mol (51%) too low on average. No molecule tested an oxidation, fluoride's attack on Si, or any bond of Si or Ge but Si–O, and nothing tested HfO₂, ZrO₂, a low-k film or any III–V compound but AlN. For metals, ωB97M-V's barriers are 15 kJ/mol (29%) too low on average for eight exchanges on dissolved Al and Ga. Against nine etch rates of metals' oxides they are 44 (54%) too low, and order only 8 of 14 clear pairs rightly. In our own tests, three new searches in place of the one, with an earlier and less thorough way of following them up, moved 102 barriers by 4 kJ/mol (6%) on average, 13 of them by over 10, and by at most 26. Converging and vibrating the structures again in a triple-zeta basis on every atom moved 21 smaller cases' barriers by 1.2 kJ/mol (1.4%) on average, and by at most 4. The forces leave out the grid's response. Adding it, on a finer grid, moved 34 structures' free energies by 0.3 kJ/mol on average (0.4% of a typical barrier), and by at most 3.", "separate_reactants": {"about": "The zero of every level is the cluster alone at 1 mol/L, and the etchant together with its waters at 1 mol/L, each in the continuum. That leaves out the coming together of HF and H₃O⁺ from a dilute bath, whose free energy is +21 kJ/mol by ωB97M-V at 1 mol/L, from three waters round each. The cluster's form has NH₂(Ga)(Ga) and OH(Ga) in place of the named form's NH(Ga)(Ga) and OH₂(Ga), since none was found that is clearly lower by ωB97M-V. Its metal has taken up no more water there, so the other levels include any that it then binds.", "cluster": {"centre": "Ga6", "centre's_charge": 1.48, "centre's_neighbours": [{"atoms": "Ga6–N5", "group": "NH₂(Ga), which leaves", "length_ang": 1.954, "bond_order": 0.55, "charge": -0.96, "hydrogen_bonds_accepted": 0}, {"atoms": "Ga6–O7", "group": "OH", "length_ang": 1.853, "bond_order": 0.62, "charge": -0.86, "hydrogen_bonds_accepted": 1, "angle_from_the_leaving_atom": 107}, {"atoms": "Ga6–F8", "group": "F", "length_ang": 1.814, "bond_order": 0.58, "charge": -0.63, "hydrogen_bonds_accepted": 0, "angle_from_the_leaving_atom": 110}, {"atoms": "Ga6–F9", "group": "F", "length_ang": 1.816, "bond_order": 0.58, "charge": -0.63, "hydrogen_bonds_accepted": 0, "angle_from_the_leaving_atom": 110}], "highest_filled_eV": -11.014, "lowest_empty_eV": 0.286}, "etchant_with_its_waters": {"molecules": "HF + H₃O⁺ + 3 H₂O", "highest_filled_eV": -12.274, "imaginary_modes_counted_as_real_per_cm": ["30i"]}}, "mechanism": "binding first: the metal takes a new group, beside its waters or in place of one, and the bond breaks afterwards", "lowest_path_found": [{"point": "the reactants' complex", "molecules": "Ga₂H₁₃NO₆F₂²⁺ + F⁻ + 2 H₂O", "free_energy_at_25_C_kJ_per_mol": {"ωB97M-V": -45.1, "PBE0-D3(BJ)": -32.8, "r²SCAN-D4": -45.9, "LC-ωPBE-D3(BJ)": -32.2, "ωB97M-V in C-PCM": -41.0}, "energy_without_thermal_terms_by_ωB97M-V_kJ_per_mol": -138.1, "centre": "Ga6", "centre's_charge": 1.43, "centre's_neighbours": [{"atoms": "Ga6–N5", "group": "NH₂(Ga), which leaves", "length_ang": 1.964, "bond_order": 0.54, "charge": -0.95, "hydrogen_bonds_accepted": 0}, {"atoms": "Ga6–O7", "group": "OH₂", "length_ang": 2.06, "bond_order": 0.36, "charge": -0.7, "hydrogen_bonds_accepted": 0, "angle_from_the_leaving_atom": 90}, {"atoms": "Ga6–F8", "group": "F", "length_ang": 1.818, "bond_order": 0.59, "charge": -0.63, "hydrogen_bonds_accepted": 0, "angle_from_the_leaving_atom": 124}, {"atoms": "Ga6–F9", "group": "F", "length_ang": 1.912, "bond_order": 0.45, "charge": -0.63, "hydrogen_bonds_accepted": 1, "angle_from_the_leaving_atom": 92}, {"atoms": "Ga6–O12", "group": "OH₂", "length_ang": 1.951, "bond_order": 0.45, "charge": -0.7, "hydrogen_bonds_accepted": 0, "angle_from_the_leaving_atom": 121}]}, {"point": "saddle 1", "what": "Between the two ends of its descents, Ga6–F10 forms and H16 moves from F10 to O3.", "unstable_mode_per_cm": "80i", "that_mode_mostly_changes": ["Ga6–F10"], "free_energy_at_25_C_kJ_per_mol": {"ωB97M-V": -41.2, "PBE0-D3(BJ)": -21.4, "r²SCAN-D4": -41.8, "LC-ωPBE-D3(BJ)": -24.5, "ωB97M-V in C-PCM": -48.4}, "energy_without_thermal_terms_by_ωB97M-V_kJ_per_mol": -121.7, "centre": "Ga6", "centre's_charge": 1.41, "centre's_neighbours": [{"atoms": "Ga6–N5", "group": "NH₂(Ga), which leaves", "length_ang": 1.944, "bond_order": 0.56, "charge": -0.94, "hydrogen_bonds_accepted": 0}, {"atoms": "Ga6–F8", "group": "F", "length_ang": 1.863, "bond_order": 0.5, "charge": -0.62, "hydrogen_bonds_accepted": 1, "angle_from_the_leaving_atom": 100}, {"atoms": "Ga6–F9", "group": "F", "length_ang": 1.812, "bond_order": 0.6, "charge": -0.62, "hydrogen_bonds_accepted": 0, "angle_from_the_leaving_atom": 116}, {"atoms": "Ga6–F10", "group": "FH", "length_ang": 2.624, "bond_order": 0.12, "charge": -0.58, "hydrogen_bonds_accepted": 0, "angle_from_the_leaving_atom": 77}, {"atoms": "Ga6–O12", "group": "OH", "length_ang": 1.854, "bond_order": 0.62, "charge": -0.88, "hydrogen_bonds_accepted": 1, "angle_from_the_leaving_atom": 116}], "other_changing_bonds": [{"atoms": "O3–H16", "length_ang": 1.269, "bond_order": 0.36}, {"atoms": "F10–H16", "length_ang": 1.093, "bond_order": 0.46}]}, {"point": "intermediate 1", "what": "an intermediate with the bond whole, and a new group other than water on the metal", "molecules": "Ga₂H₁₁NO₅F₃⁺ + 3 H₂O", "free_energy_at_25_C_kJ_per_mol": {"ωB97M-V": -58.7, "PBE0-D3(BJ)": -40.5, "r²SCAN-D4": -57.6, "LC-ωPBE-D3(BJ)": -40.1, "ωB97M-V in C-PCM": -53.7}, "energy_without_thermal_terms_by_ωB97M-V_kJ_per_mol": -155.2, "centre": "Ga6", "centre's_charge": 1.42, "centre's_neighbours": [{"atoms": "Ga6–N5", "group": "NH₂(Ga), which leaves", "length_ang": 1.972, "bond_order": 0.53, "charge": -0.95, "hydrogen_bonds_accepted": 0}, {"atoms": "Ga6–O7", "group": "OH₂", "length_ang": 2.089, "bond_order": 0.34, "charge": -0.7, "hydrogen_bonds_accepted": 0, "angle_from_the_leaving_atom": 88}, {"atoms": "Ga6–F8", "group": "F", "length_ang": 1.822, "bond_order": 0.58, "charge": -0.64, "hydrogen_bonds_accepted": 0, "angle_from_the_leaving_atom": 119}, {"atoms": "Ga6–F9", "group": "F", "length_ang": 1.933, "bond_order": 0.42, "charge": -0.6, "hydrogen_bonds_accepted": 2, "angle_from_the_leaving_atom": 91}, {"atoms": "Ga6–F10", "group": "F", "length_ang": 1.847, "bond_order": 0.52, "charge": -0.6, "hydrogen_bonds_accepted": 1, "angle_from_the_leaving_atom": 126}]}, {"point": "saddle 2", "what": "Between the two ends of its descents, Ga6–N5 breaks and H21 moves from O7 to N5.", "unstable_mode_per_cm": "170i", "that_mode_mostly_changes": ["N5–H21", "N5–Ga6"], "free_energy_at_25_C_kJ_per_mol": {"ωB97M-V": 2.0, "PBE0-D3(BJ)": 26.3, "r²SCAN-D4": 3.4, "LC-ωPBE-D3(BJ)": 26.2, "ωB97M-V in C-PCM": -6.5}, "energy_without_thermal_terms_by_ωB97M-V_kJ_per_mol": -85.4, "centre": "Ga6", "centre's_charge": 1.43, "centre's_neighbours": [{"atoms": "Ga6–N5", "group": "NH₂(Ga), which leaves", "length_ang": 2.888, "bond_order": 0.12, "charge": -0.98, "hydrogen_bonds_accepted": 1}, {"atoms": "Ga6–O7", "group": "OH₂", "length_ang": 2.039, "bond_order": 0.35, "charge": -0.68, "hydrogen_bonds_accepted": 0, "angle_from_the_leaving_atom": 67}, {"atoms": "Ga6–F8", "group": "F", "length_ang": 1.826, "bond_order": 0.56, "charge": -0.65, "hydrogen_bonds_accepted": 0, "angle_from_the_leaving_atom": 163}, {"atoms": "Ga6–F9", "group": "F", "length_ang": 1.85, "bond_order": 0.5, "charge": -0.61, "hydrogen_bonds_accepted": 1, "angle_from_the_leaving_atom": 77}, {"atoms": "Ga6–F10", "group": "F", "length_ang": 1.869, "bond_order": 0.48, "charge": -0.62, "hydrogen_bonds_accepted": 1, "angle_from_the_leaving_atom": 76}, {"atoms": "Ga6–O12", "group": "OH₂", "length_ang": 2.008, "bond_order": 0.4, "charge": -0.7, "hydrogen_bonds_accepted": 0, "angle_from_the_leaving_atom": 99}], "other_changing_bonds": [{"atoms": "N5–H21", "length_ang": 1.954, "bond_order": 0.06}]}, {"point": "the products' complex", "molecules": "GaH₆O₃F₃ + GaH₉NO₄⁺ + H₂O", "free_energy_at_25_C_kJ_per_mol": {"ωB97M-V": -91.1, "PBE0-D3(BJ)": -65.8, "r²SCAN-D4": -93.4, "LC-ωPBE-D3(BJ)": -72.4, "ωB97M-V in C-PCM": -100.2}, "energy_without_thermal_terms_by_ωB97M-V_kJ_per_mol": -178.2, "centre": "Ga6", "centre's_charge": 1.39, "centre's_neighbours": [{"atoms": "Ga6–N5", "group": "NH₃(Ga), which leaves", "length_ang": 6.292, "bond_order": 0, "charge": -0.77, "hydrogen_bonds_accepted": 0}, {"atoms": "Ga6–F8", "group": "F", "length_ang": 1.901, "bond_order": 0.45, "charge": -0.61, "hydrogen_bonds_accepted": 1}, {"atoms": "Ga6–F9", "group": "F", "length_ang": 1.868, "bond_order": 0.51, "charge": -0.67, "hydrogen_bonds_accepted": 0}, {"atoms": "Ga6–F10", "group": "F", "length_ang": 1.863, "bond_order": 0.51, "charge": -0.67, "hydrogen_bonds_accepted": 0}, {"atoms": "Ga6–O11", "group": "OH₂", "length_ang": 2.123, "bond_order": 0.3, "charge": -0.69, "hydrogen_bonds_accepted": 0}, {"atoms": "Ga6–O13", "group": "OH₂", "length_ang": 2.024, "bond_order": 0.37, "charge": -0.71, "hydrogen_bonds_accepted": 0}, {"atoms": "Ga6–O14", "group": "OH₂", "length_ang": 2.051, "bond_order": 0.35, "charge": -0.69, "hydrogen_bonds_accepted": 1}], "imaginary_modes_counted_as_real_per_cm": ["84i"]}], "barrier": {"at_25_C_kJ_per_mol": {"ωB97M-V": 60.6, "PBE0-D3(BJ)": 66.8, "r²SCAN-D4": 61.0, "LC-ωPBE-D3(BJ)": 66.3, "ωB97M-V in C-PCM": 47.2}, "range_over_the_methods_kJ_per_mol": 19.6, "that_range_as_percent_of_ωB97M-V's_barrier": 32, "by_ωB97M-V_it_runs": "from intermediate 1 to saddle 2", "its_parts_by_ωB97M-V_kJ_per_mol": {"energy_in_a_vacuum": 80.6, "the_continuum": -10.9, "zero_point_energy": -7.9, "thermal_enthalpy": 0.6, "minus_T_times_entropy": -1.9}, "the_same_rise_by_the_structures'_B3LYP-D4_kJ_per_mol": 73.3}, "rates": [{"celsius": 25, "barrier_by_ωB97M-V_kJ_per_mol": 60.6, "log10_of_the_rate_per_second_with_1_mol_per_L_of_etchant_with_its_parts_together": {"ωB97M-V": 2.2, "PBE0-D3(BJ)": 1.1, "r²SCAN-D4": 2.1, "LC-ωPBE-D3(BJ)": 1.2, "ωB97M-V in C-PCM": 4.5}}, {"celsius": 80, "barrier_by_ωB97M-V_kJ_per_mol": 60.4, "log10_of_the_rate_per_second_with_1_mol_per_L_of_etchant_with_its_parts_together": {"ωB97M-V": 3.9, "PBE0-D3(BJ)": 3.0, "r²SCAN-D4": 3.9, "LC-ωPBE-D3(BJ)": 3.1, "ωB97M-V in C-PCM": 5.9}}], "net_reaction": {"about": "That bond's reaction with the neutral reagent, between separate molecules in the continuum with no explicit water, each at 1 mol/L but for water, which is pure. The form of [OH][Ga]([OH])(<-[OH2])[NH][Ga](<-[OH2])([F])[F] that is used has NH₂(Ga)(Ga) and OH(Ga) in place of the named form's NH(Ga)(Ga) and OH₂(Ga), since none was found that is clearly lower by ωB97M-V. The form of [NH2][Ga]([OH])([OH])<-[OH2] that is used has NH₃(Ga) and OH(Ga) in place of the named form's NH₂(Ga) and OH₂(Ga), since none was found that is clearly lower by ωB97M-V. Against eight measured equilibria, ωB97M-V's net reactions are 28 kJ/mol (109%) too favourable for the four in which HF replaces a borate's OH, and 6 (47%) off on average for the rest. Against the NBS tables (Wagman et al., J. Phys. Chem. Ref. Data 11, Suppl. 2, 1982), ωB97M-V in SMD hydrates a lone HF 14 kJ/mol (43%) too weakly, and a water 4 kJ/mol (16%) too strongly, which by itself makes the side with HF too high.", "smiles": "F + [OH][Ga]([OH])(<-[OH2])[NH][Ga](<-[OH2])([F])[F] >> [NH2][Ga]([OH])([OH])<-[OH2] + [OH2]->[Ga]([F])([F])[F]", "free_energy_at_25_C_kJ_per_mol": {"ωB97M-V": -34.6, "PBE0-D3(BJ)": -27.6, "r²SCAN-D4": -34.3, "LC-ωPBE-D3(BJ)": -32.1, "CCSD(T)": -33.9, "ωB97M-V in C-PCM": -24.8}, "energy_without_thermal_terms_by_ωB97M-V_kJ_per_mol": -17.2}, "starts_in_the_search": 10232, "series": ["MF₂(H₂O)–NHM(OH)₂(H₂O), in which what changes is the element M", "GaF₂(H₂O)–NHGa(OH)₂(H₂O) with each etchant"], "structures_ang": {"the separate cluster": ["O 2.055 1.283 -0.583", "Ga 1.309 -0.210 0.163", "O 2.299 -1.629 0.749", "O 0.281 0.423 1.727", "N -0.106 -0.817 -1.055", "Ga -1.832 0.097 -0.979", "O -2.027 0.752 0.743", "F -1.880 1.411 -2.228", "F -3.159 -1.073 -1.387", "H 2.783 1.637 -0.051", "H 3.164 -1.355 1.088", "H -0.265 -1.819 -0.893", "H 0.265 -0.198 2.475", "H 0.250 -0.750 -2.016", "H -2.440 1.628 0.788", "H -0.698 0.621 1.458"], "the reactants' complex": ["O 0.862 2.399 0.576", "Ga 1.246 0.399 0.939", "O 2.732 0.859 1.903", "O 1.478 0.273 -0.988", "N -0.538 0.118 1.733", "Ga -1.874 -0.931 0.747", "O -2.918 0.800 0.355", "F -3.386 -1.612 1.492", "F -0.877 -2.545 0.984", "F -0.560 0.599 -2.400", "O 1.567 -1.663 1.083", "O -1.731 -1.187 -1.181", "O 2.722 -2.089 -1.372", "O -1.345 2.518 -0.884", "H 0.787 2.937 1.381", "H 3.157 0.077 2.285", "H 1.918 -0.566 -1.285", "H 0.665 0.427 -1.585", "H -0.932 1.030 1.981", "H -2.404 1.521 -0.118", "H -3.743 0.674 -0.142", "H -0.383 -0.368 2.624", "H 0.027 2.561 0.046", "H 2.084 -2.008 0.317", "H 0.695 -2.145 1.058", "H -1.273 -0.432 -1.728", "H -1.271 -2.015 -1.402", "H 3.677 -2.082 -1.545", "H 2.355 -2.768 -1.960", "H -1.071 1.892 -1.611", "H -1.668 3.330 -1.304"], "saddle 1": ["O 0.898 -0.219 1.618", "Ga -0.069 -0.739 -0.104", "O -1.803 -0.236 0.629", "O -0.166 -2.607 0.790", "N 0.124 1.026 -1.053", "Ga 0.465 2.588 0.053", "O -0.898 -1.714 -1.686", "F 2.311 2.742 -0.151", "F -0.158 4.164 -0.588", "F -2.073 2.104 0.509", "O -3.429 -1.062 -1.433", "O 0.372 2.317 1.884", "O 1.729 -1.350 -0.874", "O 3.337 0.314 0.400", "H 0.649 0.726 1.891", "H -1.991 1.019 0.605", "H -0.173 -2.583 1.762", "H -0.919 -3.162 0.522", "H -0.732 1.178 -1.594", "H -1.887 -1.548 -1.757", "H -0.504 -1.506 -2.550", "H 0.876 0.952 -1.745", "H 1.871 -0.172 1.484", "H -3.114 -0.743 -0.555", "H -4.042 -1.789 -1.242", "H -1.965 -0.578 1.522", "H -0.543 2.441 2.183", "H 2.483 -0.801 -0.509", "H 1.945 -2.280 -0.693", "H 3.109 1.247 0.175", "H 4.299 0.274 0.508"], "intermediate 1": ["O -0.334 -2.833 0.278", "Ga 0.988 -1.261 0.741", "O 2.149 -2.378 1.610", "O -0.421 -0.391 1.747", "N 0.929 -0.826 -1.176", "Ga -0.672 0.041 -1.931", "O 0.532 1.687 -2.386", "F -1.034 -0.139 -3.707", "F -1.785 -1.450 -1.409", "F -1.809 1.203 -1.054", "O -2.870 -1.008 1.063", "O 2.206 0.314 1.221", "O -0.800 2.171 1.188", "O 1.532 2.529 -0.063", "H -1.011 -2.496 -0.364", "H 1.886 -3.305 1.518", "H -0.470 0.607 1.654", "H -1.362 -0.708 1.546", "H 1.046 -1.708 -1.689", "H 0.062 2.400 -2.848", "H 0.942 2.101 -1.573", "H 1.753 -0.265 -1.412", "H -3.221 -1.848 1.397", "H -0.823 -3.207 1.029", "H -2.691 -1.162 0.110", "H 2.063 1.174 0.726", "H 3.152 0.103 1.161", "H -1.368 2.722 1.747", "H -1.322 1.943 0.380", "H 2.048 3.345 0.027", "H 0.704 2.649 0.467"], "saddle 2": ["O 1.831 1.770 0.946", "Ga 1.062 0.147 -0.094", "O 1.355 -1.034 1.321", "O 2.613 0.344 -1.303", "N -0.617 0.956 -0.441", "Ga -2.329 -0.896 0.965", "O -3.359 0.569 -0.009", "F -3.791 -1.781 1.606", "F -1.927 0.365 2.258", "F -2.008 -1.745 -0.669", "O 0.564 -1.531 -1.248", "O -0.922 -2.063 1.798", "O 1.882 -0.774 -3.571", "O 0.028 2.114 2.807", "H 2.702 1.624 1.352", "H 1.696 -0.582 2.107", "H 2.993 1.237 -1.360", "H 2.462 0.009 -2.238", "H -0.606 1.932 -0.134", "H -3.893 0.254 -0.759", "H -2.569 1.019 -0.398", "H -0.759 0.974 -1.455", "H 1.191 1.978 1.701", "H -0.409 -1.696 -1.164", "H 0.779 -1.441 -2.202", "H 0.034 -1.690 1.666", "H -0.915 -2.956 1.416", "H 1.500 -0.209 -4.263", "H 2.493 -1.373 -4.030", "H -0.382 2.992 2.817", "H -0.700 1.488 2.580"], "the products' complex": ["O -1.169 0.464 -1.326", "Ga -1.717 -0.731 -0.011", "O -2.578 0.788 1.130", "O -0.762 -2.256 -1.046", "N -3.486 -1.620 -0.226", "Ga 2.641 -0.192 -0.310", "O -0.491 2.366 1.561", "F 1.720 -1.818 -0.658", "F 3.740 -0.319 -1.816", "F 3.852 -0.933 0.897", "O 3.514 1.684 0.165", "O -0.700 -1.155 1.492", "O 1.352 0.905 -1.420", "O 1.401 0.263 1.259", "H -1.580 1.334 -1.214", "H -1.851 1.454 1.332", "H -0.944 -2.269 -2.000", "H 0.230 -2.121 -0.948", "H -4.220 -0.956 -0.496", "H -3.786 -2.057 0.653", "H 0.260 1.760 1.383", "H -0.421 3.060 0.888", "H 3.264 2.395 -0.450", "H 1.902 0.246 2.090", "H -3.464 -2.358 -0.938", "H -0.447 -2.090 1.502", "H 0.594 -0.366 1.388", "H 1.600 0.862 -2.357", "H 0.346 0.707 -1.371", "H -3.284 1.287 0.687", "H 4.485 1.666 0.162"]}, "run_times": ["search by a learned potential (OrbMol-v2) plus a model of solvation (31 atoms): 845 s on 32 vCPUs (AMD EPYC).", "convergence of saddles, with the descents to their ends, by B3LYP-D4 in C-PCM water, in PySCF, 4 runs (31 atoms): 711 to 1,802 s each on 16 vCPUs (AMD EPYC).", "relaxation of the lowest candidates by B3LYP-D4 in C-PCM water, in PySCF, 5 runs (31 atoms): 322 to 707 s each on 16 vCPUs (AMD EPYC).", "search by a learned potential (OrbMol-v2) plus a model of solvation, 10 runs (11 to 31 atoms): 32 to 1,105 s each on 16 vCPUs (AMD EPYC, Intel Xeon).", "vibrations by B3LYP-D4 in C-PCM water, in PySCF, 5 runs (31 atoms): 1,011 to 2,474 s each on 32 vCPUs (AMD EPYC).", "def2-TZVPD single points in PySCF, in four functionals in SMD water, and in ωB97M-V also in C-PCM and a vacuum, 8 runs (31 atoms): 889 to 1,677 s each on 8 vCPUs (AMD EPYC, Intel Xeon).", "relaxation of the lowest candidates by B3LYP-D4 in C-PCM water, in PySCF (16 atoms): 359 s on 8 vCPUs (AMD EPYC).", "vibrations by B3LYP-D4 in C-PCM water, in PySCF (16 atoms): 305 s on 16 vCPUs (AMD EPYC).", "relaxation of the lowest candidates by B3LYP-D4 in C-PCM water, in PySCF, 8 runs (2 to 15 atoms): 12 to 165 s each on 4 vCPUs (AMD EPYC, Intel Xeon).", "vibrations by B3LYP-D4 in C-PCM water, in PySCF, 4 runs (2 to 15 atoms): 7 to 311 s each on 4 vCPUs (AMD EPYC).", "search by a learned potential (OrbMol-v2) plus a model of solvation, 2 runs (2 to 7 atoms): 11 to 120 s each on 4 vCPUs (AMD EPYC).", "def2-TZVPD single points in PySCF, in four functionals in SMD water, and in ωB97M-V also in C-PCM and a vacuum, 5 runs (2 to 16 atoms): 11 to 616 s each on 4 vCPUs (AMD EPYC)."]}